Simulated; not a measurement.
{"series": "A free film of a compound in the phase monoclinic (P2₁/c) with (111) faces, 6 layers of cations thick, at its crystal's own lattice, bare, doped with 1 × (1 Sr for the host's cation and 1 O vacancy) in the cell", "what_changes": "the compound", "about": "These values are gathered from the members' own records, and the series may have further members that aren't given here. A pair of members is compared in the methods that have both. The methods disagree on it if two put it in opposite orders, each by more than any stated margin, and it's otherwise too close to tell if one is within that margin. Signs are counted likewise. A percentage is null where the mean size is within the margin. Agreement between methods doesn't show that they're right.", "quantities": [{"quantity": "the segregation energy from the middle to the top layer, in eV for each atom of the first-named dopant", "methods_and_checks": ["Single points, in VASP unless another code is named, on r²SCAN+rVV10 structures that the learned potential PET-MAD searched, at 0 K with static nuclei. One-shot HSE06 is HSE06's energy and levels on r²SCAN+rVV10's orbitals, without self-consistency. Each member is in the lowest form that was found to keep its phase and its dopants' depth, and their sites in those needn't be alike. r²SCAN+rVV10's segregation energies, against 4 estimated from annealed surfaces (Y in ZrO2 and Al2O3, Ca in MgO and Mg in Al2O3): 143% off on average (our mark is 50%), and 3 are too large in size; 4 of 4 have the right sign. This missed our marks. Their trends across dopants, and the solution energies, are unchecked. A search with twice the effort, from another seed, found a lower form, by over 0.05 eV a cell, in 3 of 35 of the dopants' depths that keep their phase. The largest gain was 1.05 eV a cell, or 70% of their mean solution energy."], "members": [{"member": "ZrO2", "note": "Its record lists doubts.", "r²SCAN+rVV10": -2.011, "r²SCAN": -1.947, "PBEsol": -1.822, "LDA": -1.917, "one-shot HSE06": -2.005}, {"member": "Hf0.5Zr0.5O2", "r²SCAN+rVV10": -2.24, "r²SCAN": -2.161, "PBEsol": -2.007, "LDA": -2.064, "one-shot HSE06": -2.111}], "agreement": {"margin": 0.03, "all methods": {"on_each_member's_sign": {"agree": 2, "disagree": 0}, "on_each_pair's_order": {"agree": 1, "disagree": 0}}, "r²SCAN against r²SCAN+rVV10": {"on_each_member's_sign": {"agree": 2, "disagree": 0}, "on_each_pair's_order": {"agree": 1, "disagree": 0}, "mean_difference": 0.0715, "mean_absolute_difference_as_percent_of_the_mean_size": 3.4, "mean_absolute_difference_in_changes_between_members_as_percent_of_their_mean_size": 6.6}, "PBEsol against r²SCAN+rVV10": {"on_each_member's_sign": {"agree": 2, "disagree": 0}, "on_each_pair's_order": {"agree": 1, "disagree": 0}, "mean_difference": 0.211, "mean_absolute_difference_as_percent_of_the_mean_size": 9.9, "mean_absolute_difference_in_changes_between_members_as_percent_of_their_mean_size": 19.2}, "LDA against r²SCAN+rVV10": {"on_each_member's_sign": {"agree": 2, "disagree": 0}, "on_each_pair's_order": {"agree": 1, "disagree": 0}, "mean_difference": 0.135, "mean_absolute_difference_as_percent_of_the_mean_size": 6.4, "mean_absolute_difference_in_changes_between_members_as_percent_of_their_mean_size": 35.8}, "one-shot HSE06 against r²SCAN+rVV10": {"on_each_member's_sign": {"agree": 2, "disagree": 0}, "on_each_pair's_order": {"agree": 1, "disagree": 0}, "mean_difference": 0.0675, "mean_absolute_difference_as_percent_of_the_mean_size": 3.2, "mean_absolute_difference_in_changes_between_members_as_percent_of_their_mean_size": 53.7}}}, {"quantity": "the segregation energy from the middle to the second layer, in eV for each atom of the first-named dopant", "methods_and_checks": ["Single points, in VASP unless another code is named, on r²SCAN+rVV10 structures that the learned potential PET-MAD searched, at 0 K with static nuclei. One-shot HSE06 is HSE06's energy and levels on r²SCAN+rVV10's orbitals, without self-consistency. Each member is in the lowest form that was found to keep its phase and its dopants' depth, and their sites in those needn't be alike. r²SCAN+rVV10's segregation energies, against 4 estimated from annealed surfaces (Y in ZrO2 and Al2O3, Ca in MgO and Mg in Al2O3): 143% off on average (our mark is 50%), and 3 are too large in size; 4 of 4 have the right sign. This missed our marks. Their trends across dopants, and the solution energies, are unchecked. A search with twice the effort, from another seed, found a lower form, by over 0.05 eV a cell, in 3 of 35 of the dopants' depths that keep their phase. The largest gain was 1.05 eV a cell, or 70% of their mean solution energy."], "members": [{"member": "ZrO2", "note": "Its record lists doubts.", "r²SCAN+rVV10": -1.122, "r²SCAN": -1.146, "PBEsol": -1.093, "LDA": -1.069, "one-shot HSE06": -1.301}, {"member": "Hf0.5Zr0.5O2", "r²SCAN+rVV10": -1.227, "r²SCAN": -1.29, "PBEsol": -1.2, "LDA": -1.185, "one-shot HSE06": -1.445}], "agreement": {"margin": 0.03, "all methods": {"on_each_member's_sign": {"agree": 2, "disagree": 0}, "on_each_pair's_order": {"agree": 1, "disagree": 0}}, "r²SCAN against r²SCAN+rVV10": {"on_each_member's_sign": {"agree": 2, "disagree": 0}, "on_each_pair's_order": {"agree": 1, "disagree": 0}, "mean_difference": -0.0435, "mean_absolute_difference_as_percent_of_the_mean_size": 3.7, "mean_absolute_difference_in_changes_between_members_as_percent_of_their_mean_size": 37.1}, "PBEsol against r²SCAN+rVV10": {"on_each_member's_sign": {"agree": 2, "disagree": 0}, "on_each_pair's_order": {"agree": 1, "disagree": 0}, "mean_difference": 0.028, "mean_absolute_difference_as_percent_of_the_mean_size": 2.4, "mean_absolute_difference_in_changes_between_members_as_percent_of_their_mean_size": 1.9}, "LDA against r²SCAN+rVV10": {"on_each_member's_sign": {"agree": 2, "disagree": 0}, "on_each_pair's_order": {"agree": 1, "disagree": 0}, "mean_difference": 0.0475, "mean_absolute_difference_as_percent_of_the_mean_size": 4.0, "mean_absolute_difference_in_changes_between_members_as_percent_of_their_mean_size": 10.5}, "one-shot HSE06 against r²SCAN+rVV10": {"on_each_member's_sign": {"agree": 2, "disagree": 0}, "on_each_pair's_order": {"agree": 1, "disagree": 0}, "mean_difference": -0.198, "mean_absolute_difference_as_percent_of_the_mean_size": 16.9, "mean_absolute_difference_in_changes_between_members_as_percent_of_their_mean_size": 37.1}}}, {"quantity": "the segregation energy from the second to the top layer, in eV for each atom of the first-named dopant", "methods_and_checks": ["Single points, in VASP unless another code is named, on r²SCAN+rVV10 structures that the learned potential PET-MAD searched, at 0 K with static nuclei. One-shot HSE06 is HSE06's energy and levels on r²SCAN+rVV10's orbitals, without self-consistency. Each member is in the lowest form that was found to keep its phase and its dopants' depth, and their sites in those needn't be alike. r²SCAN+rVV10's segregation energies, against 4 estimated from annealed surfaces (Y in ZrO2 and Al2O3, Ca in MgO and Mg in Al2O3): 143% off on average (our mark is 50%), and 3 are too large in size; 4 of 4 have the right sign. This missed our marks. Their trends across dopants, and the solution energies, are unchecked. A search with twice the effort, from another seed, found a lower form, by over 0.05 eV a cell, in 3 of 35 of the dopants' depths that keep their phase. The largest gain was 1.05 eV a cell, or 70% of their mean solution energy."], "members": [{"member": "ZrO2", "note": "Its record lists doubts.", "r²SCAN+rVV10": -0.889, "r²SCAN": -0.801, "PBEsol": -0.729, "LDA": -0.848, "one-shot HSE06": -0.704}, {"member": "Hf0.5Zr0.5O2", "r²SCAN+rVV10": -1.013, "r²SCAN": -0.871, "PBEsol": -0.807, "LDA": -0.879, "one-shot HSE06": -0.666}], "agreement": {"margin": 0.03, "all methods": {"on_each_member's_sign": {"agree": 2, "disagree": 0}, "on_each_pair's_order": {"agree": 0, "disagree": 1}}, "r²SCAN against r²SCAN+rVV10": {"on_each_member's_sign": {"agree": 2, "disagree": 0}, "on_each_pair's_order": {"agree": 1, "disagree": 0}, "mean_difference": 0.115, "mean_absolute_difference_as_percent_of_the_mean_size": 12.1, "mean_absolute_difference_in_changes_between_members_as_percent_of_their_mean_size": 43.5}, "PBEsol against r²SCAN+rVV10": {"on_each_member's_sign": {"agree": 2, "disagree": 0}, "on_each_pair's_order": {"agree": 1, "disagree": 0}, "mean_difference": 0.183, "mean_absolute_difference_as_percent_of_the_mean_size": 19.2, "mean_absolute_difference_in_changes_between_members_as_percent_of_their_mean_size": 37.1}, "LDA against r²SCAN+rVV10": {"on_each_member's_sign": {"agree": 2, "disagree": 0}, "on_each_pair's_order": {"agree": 1, "disagree": 0}, "mean_difference": 0.0875, "mean_absolute_difference_as_percent_of_the_mean_size": 9.2, "mean_absolute_difference_in_changes_between_members_as_percent_of_their_mean_size": 75.0}, "one-shot HSE06 against r²SCAN+rVV10": {"on_each_member's_sign": {"agree": 2, "disagree": 0}, "on_each_pair's_order": {"agree": 0, "disagree": 1}, "mean_difference": 0.266, "mean_absolute_difference_as_percent_of_the_mean_size": 28.0, "mean_absolute_difference_in_changes_between_members_as_percent_of_their_mean_size": 130.6}}}, {"quantity": "the solution energy in the middle, against the dopants' and the host's own compounds, in eV for each atom of the first-named dopant", "methods_and_checks": ["Single points, in VASP unless another code is named, on r²SCAN+rVV10 structures that the learned potential PET-MAD searched, at 0 K with static nuclei. One-shot HSE06 is HSE06's energy and levels on r²SCAN+rVV10's orbitals, without self-consistency. Each member is in the lowest form that was found to keep its phase and its dopants' depth, and their sites in those needn't be alike. r²SCAN+rVV10's segregation energies, against 4 estimated from annealed surfaces (Y in ZrO2 and Al2O3, Ca in MgO and Mg in Al2O3): 143% off on average (our mark is 50%), and 3 are too large in size; 4 of 4 have the right sign. This missed our marks. Their trends across dopants, and the solution energies, are unchecked. A search with twice the effort, from another seed, found a lower form, by over 0.05 eV a cell, in 3 of 35 of the dopants' depths that keep their phase. The largest gain was 1.05 eV a cell, or 70% of their mean solution energy."], "members": [{"member": "ZrO2", "note": "Its record lists doubts.", "r²SCAN+rVV10": 1.377, "r²SCAN": 1.299, "PBEsol": 1.238, "LDA": 1.355, "one-shot HSE06": 1.308}, {"member": "Hf0.5Zr0.5O2", "r²SCAN+rVV10": 1.506, "r²SCAN": 1.418, "PBEsol": 1.34, "LDA": 1.461, "one-shot HSE06": 1.398}], "agreement": {"margin": 0.03, "all methods": {"on_each_member's_sign": {"agree": 2, "disagree": 0}, "on_each_pair's_order": {"agree": 1, "disagree": 0}}, "r²SCAN against r²SCAN+rVV10": {"on_each_member's_sign": {"agree": 2, "disagree": 0}, "on_each_pair's_order": {"agree": 1, "disagree": 0}, "mean_difference": -0.083, "mean_absolute_difference_as_percent_of_the_mean_size": 5.8, "mean_absolute_difference_in_changes_between_members_as_percent_of_their_mean_size": 7.8}, "PBEsol against r²SCAN+rVV10": {"on_each_member's_sign": {"agree": 2, "disagree": 0}, "on_each_pair's_order": {"agree": 1, "disagree": 0}, "mean_difference": -0.152, "mean_absolute_difference_as_percent_of_the_mean_size": 10.6, "mean_absolute_difference_in_changes_between_members_as_percent_of_their_mean_size": 20.9}, "LDA against r²SCAN+rVV10": {"on_each_member's_sign": {"agree": 2, "disagree": 0}, "on_each_pair's_order": {"agree": 1, "disagree": 0}, "mean_difference": -0.0335, "mean_absolute_difference_as_percent_of_the_mean_size": 2.3, "mean_absolute_difference_in_changes_between_members_as_percent_of_their_mean_size": 17.8}, "one-shot HSE06 against r²SCAN+rVV10": {"on_each_member's_sign": {"agree": 2, "disagree": 0}, "on_each_pair's_order": {"agree": 1, "disagree": 0}, "mean_difference": -0.0885, "mean_absolute_difference_as_percent_of_the_mean_size": 6.1, "mean_absolute_difference_in_changes_between_members_as_percent_of_their_mean_size": 30.2}}}, {"quantity": "the solution energy in the top layer, against the dopants' and the host's own compounds, in eV for each atom of the first-named dopant", "methods_and_checks": ["Single points, in VASP unless another code is named, on r²SCAN+rVV10 structures that the learned potential PET-MAD searched, at 0 K with static nuclei. One-shot HSE06 is HSE06's energy and levels on r²SCAN+rVV10's orbitals, without self-consistency. Each member is in the lowest form that was found to keep its phase and its dopants' depth, and their sites in those needn't be alike. r²SCAN+rVV10's segregation energies, against 4 estimated from annealed surfaces (Y in ZrO2 and Al2O3, Ca in MgO and Mg in Al2O3): 143% off on average (our mark is 50%), and 3 are too large in size; 4 of 4 have the right sign. This missed our marks. Their trends across dopants, and the solution energies, are unchecked. A search with twice the effort, from another seed, found a lower form, by over 0.05 eV a cell, in 3 of 35 of the dopants' depths that keep their phase. The largest gain was 1.05 eV a cell, or 70% of their mean solution energy."], "members": [{"member": "ZrO2", "note": "Its record lists doubts.", "r²SCAN+rVV10": -0.634, "r²SCAN": -0.649, "PBEsol": -0.584, "LDA": -0.563, "one-shot HSE06": -0.696}, {"member": "Hf0.5Zr0.5O2", "r²SCAN+rVV10": -0.733, "r²SCAN": -0.742, "PBEsol": -0.667, "LDA": -0.602, "one-shot HSE06": -0.713}], "agreement": {"margin": 0.03, "all methods": {"on_each_member's_sign": {"agree": 2, "disagree": 0}, "on_each_pair's_order": {"agree": 0, "disagree": 0, "too_close_to_tell": 1}}, "r²SCAN against r²SCAN+rVV10": {"on_each_member's_sign": {"agree": 2, "disagree": 0}, "on_each_pair's_order": {"agree": 1, "disagree": 0}, "mean_difference": -0.012, "mean_absolute_difference_as_percent_of_the_mean_size": 1.8, "mean_absolute_difference_in_changes_between_members_as_percent_of_their_mean_size": 6.1}, "PBEsol against r²SCAN+rVV10": {"on_each_member's_sign": {"agree": 2, "disagree": 0}, "on_each_pair's_order": {"agree": 1, "disagree": 0}, "mean_difference": 0.058, "mean_absolute_difference_as_percent_of_the_mean_size": 8.5, "mean_absolute_difference_in_changes_between_members_as_percent_of_their_mean_size": 16.2}, "LDA against r²SCAN+rVV10": {"on_each_member's_sign": {"agree": 2, "disagree": 0}, "on_each_pair's_order": {"agree": 1, "disagree": 0}, "mean_difference": 0.101, "mean_absolute_difference_as_percent_of_the_mean_size": 14.8, "mean_absolute_difference_in_changes_between_members_as_percent_of_their_mean_size": 60.6}, "one-shot HSE06 against r²SCAN+rVV10": {"on_each_member's_sign": {"agree": 2, "disagree": 0}, "on_each_pair's_order": {"agree": 0, "disagree": 0, "too_close_to_tell": 1}, "mean_difference": -0.021, "mean_absolute_difference_as_percent_of_the_mean_size": 6.0, "mean_absolute_difference_in_changes_between_members_as_percent_of_their_mean_size": 82.8}}}, {"quantity": "the change in the top's vacuum level over the bottom's, with the dopants in the top layer, in eV", "methods_and_checks": ["Single points, in VASP unless another code is named, on r²SCAN+rVV10 structures that the learned potential PET-MAD searched, at 0 K with static nuclei. One-shot HSE06 is HSE06's energy and levels on r²SCAN+rVV10's orbitals, without self-consistency. Each member is in the lowest form that was found to keep its phase and its dopants' depth, and their sites in those needn't be alike. It hasn't been checked against measurements. A search with twice the effort, from another seed, found a lower form, by over 0.05 eV a cell, in 3 of 35 of the dopants' depths that keep their phase. The largest gain was 1.05 eV a cell, or 70% of their mean solution energy. A doped film often has several nearly tied forms, and which is lowest can change the vacuum's step by 1 eV, or as much as its whole size."], "members": [{"member": "ZrO2", "note": "Its record lists doubts.", "r²SCAN+rVV10": -0.34, "r²SCAN": -0.35, "PBEsol": -0.35, "LDA": -0.35}, {"member": "Hf0.5Zr0.5O2", "r²SCAN+rVV10": -0.43, "r²SCAN": -0.44, "PBEsol": -0.43, "LDA": -0.43}], "agreement": {"margin": 0.05, "all methods": {"on_each_member's_sign": {"agree": 2, "disagree": 0}, "on_each_pair's_order": {"agree": 1, "disagree": 0}}, "r²SCAN against r²SCAN+rVV10": {"on_each_member's_sign": {"agree": 2, "disagree": 0}, "on_each_pair's_order": {"agree": 1, "disagree": 0}, "mean_difference": -0.01, "mean_absolute_difference_as_percent_of_the_mean_size": 2.6, "mean_absolute_difference_in_changes_between_members_as_percent_of_their_mean_size": 0.0}, "PBEsol against r²SCAN+rVV10": {"on_each_member's_sign": {"agree": 2, "disagree": 0}, "on_each_pair's_order": {"agree": 1, "disagree": 0}, "mean_difference": -0.005, "mean_absolute_difference_as_percent_of_the_mean_size": 1.3, "mean_absolute_difference_in_changes_between_members_as_percent_of_their_mean_size": 11.1}, "LDA against r²SCAN+rVV10": {"on_each_member's_sign": {"agree": 2, "disagree": 0}, "on_each_pair's_order": {"agree": 1, "disagree": 0}, "mean_difference": -0.005, "mean_absolute_difference_as_percent_of_the_mean_size": 1.3, "mean_absolute_difference_in_changes_between_members_as_percent_of_their_mean_size": 11.1}}}]}